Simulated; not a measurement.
{"material": "amorphous Al₈₀Sc₂₀ oxynitride with 35% N", "nominal_atomic_percent": {"Al": 35.14, "N": 19.63, "O": 36.45, "Sc": 8.79}, "how_its_cells_were_made": "The learned potential PET-MAD-S 1.6 cooled 6 melts of about 99 atoms (starting temperature 3400 to 3900 K) at 75 to 86 K/ps, with its pressure corrected to DFT's, to 45% of their starting temperature, and then to 300 K in a few ps. VASP, in r²SCAN+rVV10 without spin, then relaxed each glass's atoms and volume at 0 K. Springs kept the hot anions from pairing. So fast a quench leaves more disorder than a real glass has, and the composition may really crystallise or unmix.", "cell": "Number 6 of 6. One cell's values scatter about the glass's.", "atoms_in_the_cell": {"Al": 34, "N": 19, "O": 36, "Sc": 9}, "structure": {"method": "A learned potential's quench, last relaxed in r²SCAN+rVV10 by our DFT code.", "cubic_cell_side_angstrom": 10.287, "positions_angstrom": {"Al": [[0.91, 6.32, 0.3], [5.43, 10.28, 9.3], [10.18, 8.08, 4.77], [3.27, 1.97, 5.94], [6.14, 5.34, 3.45], [9.08, 9.87, 6.87], [8.2, 3.27, 1.7], [5.94, 1.99, 7.27], [0.83, 1.68, 7.5], [0.12, 8.42, 2.23], [1.79, 9.41, 6.87], [0.65, 3.31, 2.91], [5.4, 4.75, 6.85], [3.14, 8.59, 0.75], [2.66, 7.05, 2.95], [3.3, 4.14, 4.15], [8.08, 3.94, 8.3], [5.36, 8.3, 3.19], [8.54, 2.34, 6.28], [9.81, 0.89, 1.83], [7.5, 8.89, 1.09], [8.33, 5.95, 0.65], [5.77, 9.52, 6.25], [4.08, 8.3, 8.6], [10.08, 7.16, 7.66], [7.43, 8.18, 8.69], [6.01, 1.44, 1.3], [9.72, 5.16, 5.6], [5.62, 3.3, 9.86], [9.24, 5.72, 3.08], [0.6, 0.62, 4.58], [0.32, 3.11, 10.09], [5.47, 6.48, 0.58], [8.05, 1.16, 9.58]], "N": [[5.99, 5.72, 5.4], [5.08, 1.75, 8.81], [0.91, 1.51, 2.99], [0.18, 8.59, 6.5], [7.73, 2.07, 7.9], [5.77, 8.83, 8.01], [7.68, 4.97, 2.36], [4.34, 2.3, 0.96], [7.13, 2.67, 0.39], [3.69, 9.76, 9.74], [9.83, 6.66, 1.57], [9.01, 6.64, 4.69], [6.71, 0.03, 0.28], [5.31, 8.32, 4.99], [7.13, 7.3, 0.1], [9.78, 9.59, 3.77], [9.94, 1.18, 6.14], [9.8, 1.37, 0.02], [8.63, 9.61, 8.63]], "O": [[1.35, 0.15, 8.29], [0.56, 5.75, 6.84], [6.32, 4.34, 8.3], [7.59, 9.51, 5.85], [1.18, 7.67, 3.6], [8.26, 7.05, 7.53], [2.56, 2.29, 7.59], [4.99, 4.04, 3.48], [3.71, 8.53, 2.47], [2.36, 3.69, 5.6], [4.96, 4.84, 0.23], [2.38, 6.36, 1.38], [2.13, 0.4, 5.65], [4.13, 7.33, 10.08], [1.43, 8.98, 1.08], [9.21, 9.41, 1.26], [5.89, 0.88, 2.98], [10.15, 4.41, 4.04], [2.33, 3.84, 2.68], [9.98, 3.68, 1.47], [5.04, 0.81, 6.15], [1.52, 4.83, 9.76], [7.38, 1.92, 5.06], [3.84, 5.49, 7.32], [8.44, 1.71, 2.6], [0.28, 3.15, 8.27], [1.93, 2.52, 0.4], [7.0, 8.8, 2.77], [8.81, 4.84, 9.63], [0.49, 7.44, 9.25], [5.42, 6.64, 2.41], [3.22, 5.98, 4.22], [4.98, 3.15, 6.25], [3.07, 8.24, 7.16], [8.65, 4.11, 6.52], [3.58, 2.08, 4.18]], "Sc": [[2.0, 4.45, 7.53], [7.76, 0.19, 3.87], [0.09, 9.64, 9.73], [4.07, 6.89, 5.77], [3.16, 1.45, 9.45], [2.94, 1.68, 2.31], [3.07, 4.27, 0.81], [5.58, 2.29, 4.33], [7.3, 7.25, 5.68]]}}, "density": {"method": "The volume that VASP's r²SCAN+rVV10 gave after the learned potential's quench.", "known_error": "It was 4% from the measured density (root mean square) in 45 oxide glasses and dense films.", "g_per_cm3": 3.3}, "thermal_conductivity": {"method": "Calculated by the harmonic theory of Allen and Feldman, in r²SCAN+rVV10 without spin, by our plane-wave PAW DFT code. That relaxed the cell's atoms again at its volume, to 0.003 eV/Å, and found its force constants by perturbation theory, at 500 eV and Γ. They were interpolated to 4×4×4 wavevectors, with the long-ranged forces of the Born charges. A mode's diffusivity sums its couplings to the others by the heat flux, and we gave that sum's delta function a Gaussian's standard deviation of 1.5 meV, which is four spacings of the lower half of the modes. The modes have Bose–Einstein statistics, and the structure is frozen at every temperature. Anharmonicity, the long free paths of sound waves, any electrons' heat and a film's interfaces are left out.", "known_error": "It usually reads low, and it failed its check on films. For about 55 bulk oxide glasses at room temperature, it gave a median 0.8 of the measured value, and 0.65 to 1.1 for eight in ten. About a quarter of those were measured as diffusivities, which we multiplied by our own heat capacities. For 19 oxide and nitride films the median was 0.8 too, but that range was 0.5 to 1.6, and it predicted the changes between one laboratory's films no better than assuming none. In–Zn and In–Ga–Zn oxides read 0.45 to 0.75, and no oxide of Hf or Zr could be checked. Other temperatures are nearly unchecked, and the cold values can be much lower still, as Si₃N₄'s was at 100 K.", "cautions": ["Some of these results are doubtful; see the notes after them."], "at_300_k_w_per_m_k": 1.46, "along_x_y_and_z_at_300_k_w_per_m_k": [1.46, 1.38, 1.54], "by_temperature_w_per_m_k": {"100 K": 0.569, "150 K": 0.897, "200 K": 1.15, "250 K": 1.33, "300 K": 1.46, "400 K": 1.63, "500 K": 1.72, "600 K": 1.78}, "notes_on_the_results": {"cautions": ["In this cell, halving or doubling the Gaussian changes the value at 100 K by 12%."]}}, "dielectric_response": {"method": "Perturbation theory in r²SCAN+rVV10 by our DFT code, on a shifted 2×2×2 mesh, with the ions' part from the harmonic modes at Γ. One soft mode can dominate that part in a cell.", "known_error": "These weren't themselves checked against measurements. In 356 oxide cells both constants were a median 2% above those of a method in VASP, whose static constant erred by about 25% against measured oxides. That one was 1.6 to 1.8 times too high for five of nine films with much La or Zr, and only 0.4 to 0.6 of the four highest measured constants, those of Nb₂O₅, SrTa₂O₆, LaLuO₃ and a bismuth borate.", "electronic_dielectric_constant": 3.78, "static_dielectric_constant": 12.1, "mean_born_charges_e": {"Al": 2.71, "N": -2.43, "O": -2.14, "Sc": 3.42}}, "run_times": ["r²SCAN+rVV10 relaxation, perturbation theory with a field and Allen–Feldman sums in our DFT code (98 atoms): 342 s on 16 vCPUs (AMD EPYC)."]}